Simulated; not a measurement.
{"formula": "Sr2AlNbO6", "space_group": "Fm-3m", "property": "band gap", "method": {"name": "HSE06, without phonons or spin–orbit coupling, but for the values that name the coupling", "program": "dft", "known_error": "In our tests on 35 oxides of early transition metals to which it gave over 4 eV, HSE06's gap was always wider than the measured one, mostly an edge of absorption, by 1.0 eV on average."}, "structure": {"cell": {"a": 7.787}, "sites": [["Sr", "8c", 0.25, 0.25, 0.25], ["Al", "4a", 0, 0, 0], ["Nb", "4b", 0.5, 0.5, 0.5], ["O", "24e", 0.2455, 0, 0]], "relaxed_in": "r²SCAN", "starting_structure": "a calculated one from the Materials Cloud three-dimensional crystals database, as copied in the data set Massive Atomic Diversity"}, "values": {"band_gap_eV": 4.52, "gap_type": "direct", "valence_top_at": "Γ", "conduction_bottom_at": "Γ", "least_direct_gap_eV": 4.52, "band_gap_with_spin_orbit_eV": 4.48}, "ground_state": {"method": "r²SCAN", "program": "dft", "energy_above_hull_meV_per_atom": 0, "band_gap_eV": 3.5, "magnetic_order": "none"}, "notes_on_the_results": {"notes": ["The gap with spin–orbit coupling is HSE06's, less the 0.04 eV that the coupling takes from the gap in r²SCAN on this structure."]}, "run_times": {"this_property": ["HSE06 single point (10 atoms, 4×4×4 k-mesh): 5 s on 16 vCPUs (AMD EPYC).", "r²SCAN+SOC single point with band energies (10 atoms, 4×4×4 k-mesh, with a search for the band edges): 12 s on 16 vCPUs (AMD EPYC).", "Together these used 4.5 vCPU-minutes.", "Of these, the runs added for a study of the band edges with spin–orbit coupling used 3.2 vCPU-minutes."]}}